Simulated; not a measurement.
{"formula": "La8In3Ga", "space_group": "Cmc2_1", "property": "relaxed structure and formation energy", "method": {"name": "r²SCAN", "program": "dft", "known_error": "On alloys and other crystals with few anions or none in our tests, it missed measured formation enthalpies by 0.05 eV per atom and volumes by 1.5% on average. Its competing phases and elements may have used any of our builds. Put on one zero, their energies agreed within 0.13 meV per atom in nine of ten, but about one magnetic run in fifty ended in another state."}, "notes": ["A learned potential took the relaxation's first steps, and DFT finished it. No distortion of lower symmetry was looked for, except any that an order of spins or orbitals brings, so the crystal may be unstable against one.", "The hull is built from a list of measured and predicted phases of these elements, in the same method. Most of those were relaxed by a learned potential and then loosely by DFT, which in a few left the potential's cell as it was.", "The states at the Fermi level are averaged over about 0.1 eV.", "A label such as La1 counts that element's sites, in the structure's order.", "The formation energy is relative to double hcp La, tetragonal In and α-Ga.", "Our list of phases has no other structure of this formula, so none was compared."], "values": {"formation_energy_eV_per_atom": -0.491, "energy_above_hull_meV_per_atom": 7, "cohesive_energy_eV_per_atom": 3.95, "band_gap_eV": 0.0, "states_at_fermi_level_per_eV_per_atom": 0.98, "unenhanced_sommerfeld_coefficient_mJ_per_K2_per_mol_of_atoms": 2.32, "density_g_per_cm3": 6.55, "volume_Å3_per_atom": 32.22, "magnetic_order": "none", "dimensions_of_bonding": 3, "is_polar": true, "nearest_neighbours_Å": {"La–Ga": 3.15, "La–In": 3.27}, "neighbours": {"La1": "6 In at 3.43 to 4.13 Å and 8 La at 3.55 to 4.10 Å", "La2 and La6": "1 Ga at 3.16 to 3.21 Å, 4 In at 3.27 to 3.65 Å and 6 La at 3.36 to 4.10 Å", "La3": "3 In (1 at 3.27 and 2 at 3.33 Å), 2 Ga at 3.30 and 3.76 Å and 6 La at 3.51 to 4.05 Å", "La4": "1 Ga at 3.20 Å, 4 In (2 at 3.43 and 2 at 3.94 Å) and 8 La at 3.51 to 4.05 Å", "La5": "1 Ga at 3.15 Å, 8 La at 3.36 to 4.06 Å and 3 In (1 at 3.41, 1 at 3.61 and 1 at 3.73 Å)", "In1": "11 La at 3.27 to 4.13 Å", "In2": "10 La at 3.27 to 3.94 Å", "Ga": "8 La (7 at 3.15 to 3.30 and 1 at 3.76 Å)"}, "lowest_mixture_of_other_formulas": [{"formula": "La5In3", "space_group": "I4/mcm", "share_of_atoms": 0.444, "formation_energy_eV_per_atom": -0.547, "structure_is_by_analogy": true}, {"formula": "La3In", "space_group": "P6_3/mmc", "share_of_atoms": 0.333, "formation_energy_eV_per_atom": -0.392, "structure_is_by_analogy": true}, {"formula": "La5Ga3", "space_group": "P4/ncc", "share_of_atoms": 0.222, "formation_energy_eV_per_atom": -0.557, "structure_is_from": "the Materials Project"}], "energy_above_that_mixture_meV_per_atom": 7}, "structure": {"cell": {"a": 11.062, "b": 19.822, "c": 7.054}, "sites": [["La", "4a", 0, 0.0168, 0], ["La", "4a", 0, 0.1709, 0.2561], ["La", "4a", 0, 0.3348, 0.8101], ["La", "4a", 0, 0.4717, 0.4949], ["La", "8b", 0.2286, 0.2743, 0.4928], ["La", "8b", 0.2461, 0.413, 0.2207], ["In", "4a", 0, 0.1713, 0.753], ["In", "8b", 0.2468, 0.0778, 0.2381], ["Ga", "4a", 0, 0.3299, 0.2779]], "relaxed_in": "r²SCAN", "before_relaxation": {"source": "a guess, made by putting other elements into another crystal's structure, and relaxing or resizing it with learned potentials", "space_group": "Cmc2_1", "cell": {"a": 11.187, "b": 19.432, "c": 6.955}, "sites": [["La", "4a", 0, 0.008, 0], ["La", "4a", 0, 0.169, 0.2459], ["La", "4a", 0, 0.3337, 0.8083], ["La", "4a", 0, 0.4764, 0.4903], ["La", "8b", 0.224, 0.2664, 0.4917], ["La", "8b", 0.2456, 0.4142, 0.226], ["In", "4a", 0, 0.1672, 0.7457], ["In", "8b", 0.249, 0.0812, 0.2408], ["Ga", "4a", 0, 0.3319, 0.265]]}}, "notes_on_the_results": {"notes": ["The La₃In in the mixture lies 6 meV per atom below a measured form, which is in space group Pm-3m (COD 1538828).", "No lower state came from starting with parallel or opposed spins. The relaxation ended with a net 0.10 μB in its cell of 24 atoms, which counts as only a trace, so the final run had no spin."]}, "run_times": {"relaxation_and_ground_state": ["The learned potential PET-MAD, first guess at the structure, which DFT may not use (24 atoms): 10 s on 4 vCPUs (AMD EPYC).", "r²SCAN single point (24 atoms, 12 k-points, spin-polarised): 90 s on 4 vCPUs (Intel Xeon).", "r²SCAN single point, 19 runs: from 24 s (24 atoms, 48 k-points, light settings) to 3.2 min (48 atoms, 30 k-points, spin-polarised, light settings) on 16 vCPUs, summing to 22 min.", "r²SCAN relaxation, 2 runs (24 atoms, 48 k-points, spin-polarised): 3.9 min (10 steps) and 6.1 min (11 steps) on 16 vCPUs (AMD EPYC).", "r²SCAN single point with band energies (24 atoms, 60 k-points, bands at 72 k-points): 54 s on 16 vCPUs (AMD EPYC).", "Together these used 9.0 vCPU-hours."]}}